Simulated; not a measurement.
{"formula": "BaCu2GeS4", "space_group": "P3_121", "property": "the gap in a hybrid that is tuned to an exact condition in this crystal", "method": {"name": "an optimally tuned hybrid, starting from the crystal as relaxed in r²SCAN", "program": "Our DFT code; Quantum ESPRESSO 7.5 and the patched development version 8.0dev_s227 for the tuning; Wannier90 4.0.3", "run_in": "an optimally tuned hybrid with spin–orbit coupling", "in_general": "It is a PBE-based variant of Wing et al.'s hybrid (arXiv:2012.03278). Exact exchange has a share 1/ε∞ at long range. At short range it is tuned until removing an electron from a valence Wannier function costs its level's depth. Elements beyond Ni bring spin–orbit coupling. On 16 simple solids' measured cells, ours missed measured gaps by 0.13 eV on average, 0.4 at worst, allowing for omitted zero-point motion. Quantum ESPRESSO gives the energies, Wannier90 the function, pydefect the images' term and our DFT code the bands. Our own scripts find the share and the function's level and spread, and take spin–orbit coupling and off-mesh edges from a simpler hybrid.", "caveats": ["With r²SCAN's permittivity in place of a hybrid's, this version's gaps lay 0.1 eV under the published method's on average in 16 solids, and 0.3 eV under at most."]}, "notes": ["The crystal as relaxed in r²SCAN was calculated, with no atom moved, in a hybrid based on PBE whose share of exact exchange changes smoothly with the distance between electrons, from one value to another, and is half-way at 1.3 Å. That distance, set by a range parameter of 0.2 per bohr, is held fixed. Quantum ESPRESSO and Wannier90 tuned the share, and our DFT code gave the bands."], "caution": "Some of these results are doubtful; see the notes after them.", "structure": {"cell": {"a": 6.229, "c": 15.446}, "sites": [["Ba", "3a", 0.4318, 0, "1/3"], ["Cu", "6c", 0.0684, 0.4218, 0.4221], ["Ge", "3b", 0.2886, 0, "5/6"], ["S", "6c", 0.0461, 0.5306, 0.0528], ["S", "6c", 0.0944, 0.7632, 0.498]], "relaxed_in": "r²SCAN", "starting_structure": "a measured one from the Crystallography Open Database"}, "values": {"band_gap_by_the_optimally_tuned_hybrid_in_eV": 2.67, "excess_of_the_least_direct_gap_over_the_band_gap_by_the_optimally_tuned_hybrid_in_eV": 0.01, "tuned_share_of_exact_exchange_at_short_range_in_%": 26.7, "spread_of_the_Wannier_function_that_it's_tuned_on_in_Å²": 0.69}, "notes_on_the_results": {"notes": ["At long range the share is 14.2%, the inverse of the electronic permittivity, which by perturbation theory in r²SCAN is 7.04, the mean of the principal values 7.02, 7.04 and 7.04.", "The share at short range was tuned on a Wannier function of the topmost isolated valence bands (21 per formula unit). Of the functions nearest to Cu, which make up 43% of the levels near the valence top, it had the highest mean level in a first trial. Its centre is at Cu, and its spread is 0.69 Å². The functions nearest to S make up 51%, and tuning on one of them could move the gap by a few tenths of an eV or more.", "In exact theory, taking an electron out of the highest filled level costs just that level's depth. A solid's bands are too spread out to show whether a hybrid obeys this, so it is asked of the function. In a cell of 72 atoms, with 0.24 eV added for the hole's periodic images, taking the electron out cost 0.05 eV more than the depth at a share of 26%, and 0.21 eV less than the depth at a share of 30%. A straight line through those gives the tuned share, 26.7%. An error of a tenth in the images' term would move that by 0.4 points.", "Band gap in the tuned hybrid, with spin–orbit coupling: 2.67 eV, indirect, from a point near k = (0, 0, 0.19) to Γ. At their nearest, the two edges' k-points lie 0.08 Å⁻¹ apart. The least direct gap is 2.68 eV, at Γ. Without the coupling the band gap is 2.68 eV. The change that the coupling makes was found on a coarser k-mesh. Here k is in the reciprocal axes of the conventional cell."], "on_the_method": {"caveats": ["It was published in P3₁, but has P3₁21 within 0.1 Å."]}}, "run_times": {"this_calculation": ["Our DFT code, r²SCAN DFPT permittivity and Born charges with their ground state (24 atoms, 50 k-points, further k-points of its own for the field's response): 6 s on one H100 GPU.", "pydefect, image-charge correction: 1 s on 4 vCPUs (Intel Xeon).", "Our DFT code, PBE-based global hybrid single point with band energies, 2 runs (24 atoms): 90 s (9 k-points, bands at 5 k-points) and 4.8 min (36 k-points, bands at 4 k-points) on 16 vCPUs (AMD EPYC).", "Our DFT code, range-separated hybrid single point, 2 runs (24 atoms): 87 s (9 k-points) and 2.5 min (36 k-points) on 16 vCPUs (AMD EPYC).", "Our DFT code, r²SCAN+SOC single point with band energies (24 atoms, 36 k-points, with a search for the band edges over many further k-points): 35 s on 16 vCPUs (AMD EPYC).", "Our DFT code, PBE-based global hybrid+SOC single point with band energies (24 atoms, 9 k-points, bands at 1 k-point): 5.6 min on 32 vCPUs (AMD EPYC)."]}}